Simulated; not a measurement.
{"formula": "BaPbIn2I6", "space_group": "R3", "property": "Bader charges", "method": {"name": "r²SCAN+rVV10, with Bader's analysis of the density", "program": "our DFT code", "known_error": "In our tests on over 100 crystals, our DFT code's and VASP's mean charges of an element differed by 0.01 e in the median, and by about 0.3 e at most, in perchlorates, where our DFT code's match a calculation with all the electrons."}, "notes": ["A Bader charge is not an oxidation state: in a salt it's usually smaller, and in an alloy it also counts how the atoms share the space.", "Our own script averages the atoms' charges, and gives any maximum of the density on a bond between two like atoms of a non-metal or metalloid to those atoms.", "The values leave out spin–orbit coupling.", "The remaining notes are on the crystal's structure and ground state.", "Without spin–orbit coupling, the gap in r²SCAN+rVV10 of a halide of Tl or Pb is typically about 10% too narrow.", "With spin–orbit coupling a gap in r²SCAN+rVV10 is usually too narrow, so it needn't be nearer the real one than the gap without."], "values": {"mean_charges_e": {"Ba": 1.51, "Pb": 1.05, "In": 0.65, "I": -0.64}, "mean_basin_volumes_Å3": {"Ba": 29.9, "Pb": 27.2, "In": 33.4, "I": 54.9}}, "structure": {"cell": {"a": 8.671, "c": 21.777}, "sites": [["Ba", "3a", 0, 0, 0], ["Pb", "3a", 0, 0, 0.4931], ["In", "3a", 0, 0, 0.2898], ["In", "3a", 0, 0, 0.7973], ["I", "9b", 0.0439, 0.3416, 0.5663], ["I", "9b", 0.047, 0.6699, 0.0648]], "relaxed_in": "r²SCAN+rVV10", "starting_structure": "a calculated one from the Alexandria database"}, "ground_state": {"method": "r²SCAN+rVV10", "program": "our DFT code", "energy_above_hull_meV_per_atom": 91, "magnetic_order": "none"}, "notes_on_the_results": {"notes": ["The basins leave out 4% of the cell, where the density is under 0.001 electrons per bohr³."]}, "run_times": {"this_property": ["Our DFT code, r²SCAN+rVV10 single point with Bader charges (10 atoms, 98 k-points): 53 s on 4 vCPUs (Intel Xeon)."]}}